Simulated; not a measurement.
{"formula": "Y3IrO6", "space_group": "R-3", "property": "infrared spectrum", "method": {"name": "r²SCAN, from the harmonic vibrations at Γ and the Born charges", "program": "dft", "known_error": "In our tests of r²SCAN on 200 measured infrared and Raman lines of 41 crystals, half of the frequencies were within 1.6% and nine in ten within 7%, soft ones worst, but no intensity was compared with a measurement."}, "notes": ["By symmetry, the optical modes are 9Ag + 9Eg, seen in Raman spectra alone; and 10Au + 10Eu, seen in infrared spectra alone.", "Only a few kinds of bond are examined in naming a mode's motion, so it may also stretch others.", "The lines are at their harmonic, transverse frequencies. Stability away from Γ wasn't calculated. Intensities are areas, averaged over directions and for a mole of the formula as it's written. A relative one has the largest as 100, and is null where symmetry forbids the line. Brackets give the direction of the field that is absorbed. Only the main shares of the kinetic energy are given.", "The values leave out spin–orbit coupling.", "The remaining notes are on the crystal's structure and ground state.", "In our tests on compounds of Rh, Ir, Pd, Pt or Au with oxygen or a halogen, the gap in r²SCAN was typically 30 to 50% narrower than HSE06's, which may itself be too wide.", "With spin–orbit coupling a gap in r²SCAN is usually too narrow, so it needn't be nearer the real one than the gap without."], "structure": {"cell": {"a": 9.669, "c": 9.996}, "sites": [["Y", "18f", 0.0464, 0.267, 0.1865], ["Ir", "3a", 0, 0, 0], ["Ir", "3b", 0, 0, 0.5], ["O", "18f", 0.0305, 0.197, 0.8939], ["O", "18f", 0.0366, 0.2094, 0.4017]], "relaxed_in": "r²SCAN", "starting_structure": "a calculated one from the Alexandria database"}, "values": {"infrared_active_lines": 20, "strongest_line_cm-1": 411, "its_intensity_km_per_mol": 2215, "total_intensity_km_per_mol": 7640, "highest_polar_longitudinal_frequency_cm-1": 647, "lines": [{"frequency_cm-1": 104, "symmetry": "Au (∥ c)", "relative_intensity": 2, "raman_active": false, "kinetic_energy": "Ir 69%, Y 17%"}, {"frequency_cm-1": 107, "symmetry": "Eu (⊥ c)", "relative_intensity": 0, "raman_active": false, "kinetic_energy": "Y 74%, O 17%"}, {"frequency_cm-1": 119, "symmetry": "Ag", "relative_intensity": null, "raman_active": true, "kinetic_energy": "Y 88%"}, {"frequency_cm-1": 136, "symmetry": "Au (∥ c)", "relative_intensity": 0, "raman_active": false, "kinetic_energy": "Y 80%"}, {"frequency_cm-1": 141, "symmetry": "Eu (⊥ c)", "relative_intensity": 0, "raman_active": false, "kinetic_energy": "Ir 66%, Y 22%"}, {"frequency_cm-1": 150, "symmetry": "Eg", "relative_intensity": null, "raman_active": true, "kinetic_energy": "Y 84%, O 16%"}, {"frequency_cm-1": 153, "symmetry": "Au (∥ c)", "relative_intensity": 9, "raman_active": false, "kinetic_energy": "Ir 57%, Y 39%"}, {"frequency_cm-1": 161, "symmetry": "Ag", "relative_intensity": null, "raman_active": true, "kinetic_energy": "Y 94%"}, {"frequency_cm-1": 185, "symmetry": "Eg", "relative_intensity": null, "raman_active": true, "kinetic_energy": "Y 68%, O 32%"}, {"frequency_cm-1": 186, "symmetry": "Eu (⊥ c)", "relative_intensity": 28, "raman_active": false, "kinetic_energy": "Ir 48%, Y 46%"}, {"frequency_cm-1": 232, "symmetry": "Ag", "relative_intensity": null, "raman_active": true, "kinetic_energy": "Y 84%, O 16%"}, {"frequency_cm-1": 232, "symmetry": "Eu (⊥ c)", "relative_intensity": 3, "raman_active": false, "kinetic_energy": "Y 79%, Ir 16%"}, {"frequency_cm-1": 236, "symmetry": "Eg", "relative_intensity": null, "raman_active": true, "kinetic_energy": "Y 59%, O 41%"}, {"frequency_cm-1": 237, "symmetry": "Au (∥ c)", "relative_intensity": 0, "raman_active": false, "kinetic_energy": "Y 86%"}, {"frequency_cm-1": 264, "symmetry": "Eg", "relative_intensity": null, "raman_active": true, "kinetic_energy": "Y 75%, O 25%"}, {"frequency_cm-1": 286, "symmetry": "Ag", "relative_intensity": null, "raman_active": true, "kinetic_energy": "O 85%, Y 15%"}, {"frequency_cm-1": 298, "symmetry": "Au (∥ c)", "relative_intensity": 14, "raman_active": false, "kinetic_energy": "O 82%"}, {"frequency_cm-1": 313, "symmetry": "Eu (⊥ c)", "relative_intensity": 4, "raman_active": false, "kinetic_energy": "O 84%"}, {"frequency_cm-1": 347, "symmetry": "Au (∥ c)", "relative_intensity": 8, "raman_active": false, "kinetic_energy": "O 91%"}, {"frequency_cm-1": 354, "symmetry": "Ag", "relative_intensity": null, "raman_active": true, "kinetic_energy": "O 96%", "motion": "stretches Y–O"}, {"frequency_cm-1": 356, "symmetry": "Eg", "relative_intensity": null, "raman_active": true, "kinetic_energy": "O 97%", "motion": "stretches Y–O"}, {"frequency_cm-1": 358, "symmetry": "Eu (⊥ c)", "relative_intensity": 21, "raman_active": false, "kinetic_energy": "O 91%"}, {"frequency_cm-1": 379, "symmetry": "Ag", "relative_intensity": null, "raman_active": true, "kinetic_energy": "O 90%", "motion": "stretches Y–O"}, {"frequency_cm-1": 403, "symmetry": "Ag", "relative_intensity": null, "raman_active": true, "kinetic_energy": "O 96%", "motion": "stretches Y–O"}, {"frequency_cm-1": 411, "symmetry": "Eu (⊥ c)", "relative_intensity": 100, "raman_active": false, "kinetic_energy": "O 87%", "motion": "stretches Y–O"}, {"frequency_cm-1": 414, "symmetry": "Au (∥ c)", "relative_intensity": 28, "raman_active": false, "kinetic_energy": "O 92%", "motion": "stretches Y–O"}, {"frequency_cm-1": 415, "symmetry": "Eg", "relative_intensity": null, "raman_active": true, "kinetic_energy": "O 94%", "motion": "stretches Y–O"}, {"frequency_cm-1": 453, "symmetry": "Eu (⊥ c)", "relative_intensity": 13, "raman_active": false, "kinetic_energy": "O 93%", "motion": "stretches Y–O"}, {"frequency_cm-1": 466, "symmetry": "Au (∥ c)", "relative_intensity": 3, "raman_active": false, "kinetic_energy": "O 99%", "motion": "stretches Y–O"}, {"frequency_cm-1": 475, "symmetry": "Eg", "relative_intensity": null, "raman_active": true, "kinetic_energy": "O 96%", "motion": "stretches Y–O"}, {"frequency_cm-1": 494, "symmetry": "Au (∥ c)", "relative_intensity": 9, "raman_active": false, "kinetic_energy": "O 93%", "motion": "stretches Y–O"}, {"frequency_cm-1": 495, "symmetry": "Eu (⊥ c)", "relative_intensity": 54, "raman_active": false, "kinetic_energy": "O 92%", "motion": "stretches Y–O and Ir–O"}, {"frequency_cm-1": 540, "symmetry": "Au (∥ c)", "relative_intensity": 29, "raman_active": false, "kinetic_energy": "O 93%", "motion": "stretches Ir–O and Y–O"}, {"frequency_cm-1": 566, "symmetry": "Eg", "relative_intensity": null, "raman_active": true, "kinetic_energy": "O 99%", "motion": "stretches Ir–O and Y–O"}, {"frequency_cm-1": 568, "symmetry": "Eu (⊥ c)", "relative_intensity": 21, "raman_active": false, "kinetic_energy": "O 95%", "motion": "stretches Y–O and Ir–O"}, {"frequency_cm-1": 609, "symmetry": "Ag", "relative_intensity": null, "raman_active": true, "kinetic_energy": "O 98%", "motion": "stretches Ir–O and Y–O"}, {"frequency_cm-1": 624, "symmetry": "Eg", "relative_intensity": null, "raman_active": true, "kinetic_energy": "O 100%", "motion": "stretches Ir–O and Y–O"}, {"frequency_cm-1": 639, "symmetry": "Ag", "relative_intensity": null, "raman_active": true, "kinetic_energy": "O 100%", "motion": "stretches Ir–O and Y–O"}]}, "ground_state": {"method": "r²SCAN", "program": "dft", "energy_above_hull_meV_per_atom": 78, "magnetic_order": "none"}, "notes_on_the_results": {"notes": ["The Born charges, as means over directions and each element's atoms, are 3.94 for Y, 1.67 for Ir and −2.25 for O. A line's dipole needn't follow from the mean Born charges, since their principal values run from 0.63 to 2.90 for Ir and from −3.28 to −1.38 for O."]}, "run_times": {"this_property": ["r²SCAN DFPT Γ-point phonons, permittivity and Born charges with their ground state (20 atoms, 54 k-points, further k-points of its own for the field's response): 2.7 min on 4 vCPUs (Intel Xeon 6975P-C)."]}}